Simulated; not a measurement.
{"formula": "Pa2Se4I", "space_group": "Ima2", "property": "relaxed structure and formation energy", "method": {"name": "r²SCAN+rVV10", "program": "dft", "known_error": "On compounds of Pa to Cm in our tests, with or without rVV10, it missed over 50 measured formation enthalpies by 0.07 to 0.08 eV per atom and 147 volumes by 2.2% on average. Its competing phases and elements may have used any of our builds. Put on one zero, their energies agreed within 0.13 meV per atom in nine of ten, but about one magnetic run in fifty ended in another state."}, "notes": ["A learned potential took the relaxation's first steps, and DFT finished it. No distortion of lower symmetry was looked for, except any that an order of spins or orbitals brings, so the crystal may be unstable against one.", "The values with spin–orbit coupling rest on a further run, with no atom moved and the spins started along c. All the others leave it out. With Pa to Cm we haven't tested the coupling's effect on the formation energy against measurement, and it can differ much between functionals and between programs.", "The hull is built from a list of measured and predicted phases of these elements, in the same method. Most of those were relaxed by a learned potential and then loosely by DFT, which in a few left the potential's cell as it was.", "In our tests the cohesive energies of Th to Cm missed by up to 1 eV per atom.", "A label such as Pa1 counts that element's sites, in the structure's order.", "Our list of phases has no other structure of this formula, so none was compared.", "Few compounds of Pa have been made, so a missing competing phase is likelier than usual.", "A partly filled 5f shell has several states in r²SCAN, and a calculation can end in one that is up to 0.1 eV per atom above the lowest, with another gap and another ranking of the magnetic orders.", "The moments on protactinium are the spins alone, without the orbital moment, which opposes the spin and is usually as large or larger. The real moments on protactinium, and their order, may be quite different, or they may vanish.", "Protactinium has no stable isotope, so this crystal is radioactive.", "r²SCAN+rVV10 can give a metal moments that are too large, or that the real one lacks, and can choose the wrong order."], "caution": "Some of these results are doubtful; see the notes after them.", "values": {"formation_energy_eV_per_atom": -1.435, "energy_above_hull_meV_per_atom": 42, "cohesive_energy_eV_per_atom": 5.15, "band_gap_eV": 0.0, "states_at_fermi_level_per_eV_per_atom": 0.28, "unenhanced_sommerfeld_coefficient_mJ_per_K2_per_mol_of_atoms": 0.67, "density_g_per_cm3": 7.31, "volume_Å3_per_atom": 29.37, "magnetic_order": "ferromagnetic", "kind_of_order_is_decided_in_this_method": false, "net_moment_μB_per_formula_unit": 1.0, "formation_energy_with_spin_orbit_eV_per_atom": -1.448, "band_gap_with_spin_orbit_eV": 0.0, "states_at_fermi_level_with_spin_orbit_per_eV_per_atom": 0.48, "dimensions_of_bonding": 3, "is_polar": true, "nearest_neighbours_Å": {"Pa–Se": 2.77, "Pa–I": 3.15}, "neighbours": {"Pa1": "6 Se (2 at 2.88, 2 at 2.98 and 2 at 3.03 Å) and 2 I at 3.15 Å", "Pa2": "7 Se at 2.77 to 2.95 Å", "Se1": "3 Pa (2 at 2.88 and 1 at 2.89 Å)", "Se2": "4 Pa (1 at 2.84, 1 at 2.95 and 2 at 3.03 Å) and 1 I at 3.27 Å", "Se3": "3 Pa (1 at 2.77, 1 at 2.87 and 1 at 2.98 Å)", "I": "2 Pa at 3.15 Å and 1 Se at 3.27 Å"}, "shortest_distances_of_other_pairs_Å": {"Pa–Pa": 3.89}, "lowest_mixture_of_other_formulas": [{"formula": "PaSe2", "space_group": "Pnma", "share_of_atoms": 0.429, "formation_energy_eV_per_atom": -1.637, "structure_is_by_analogy": true}, {"formula": "Pa2Se5", "space_group": "C2/c", "share_of_atoms": 0.4, "formation_energy_eV_per_atom": -1.496, "structure_is_from": "Alexandria"}, {"formula": "PaI5", "space_group": "P-1", "share_of_atoms": 0.171, "formation_energy_eV_per_atom": -1.032, "structure_is_by_analogy": true}], "energy_above_that_mixture_meV_per_atom": 42}, "structure": {"cell": {"a": 8.104, "b": 14.228, "c": 7.132}, "sites": [["Pa", "4a", 0, 0, 0], ["Pa", "4b", 0.25, 0.1957, 0.4129], ["Se", "4b", 0.25, 0.0028, 0.2862], ["Se", "4b", 0.25, 0.1095, 0.772], ["Se", "8c", 0.0161, 0.1986, 0.1301], ["I", "4b", 0.25, 0.6205, 0.2631]], "relaxed_in": "r²SCAN+rVV10", "before_relaxation": {"source": "a calculated one from the Alexandria database", "space_group": "Ima2", "cell": {"a": 8.28, "b": 14.22, "c": 7.184}, "sites": [["Pa", "4a", 0, 0, 0], ["Pa", "4b", 0.25, 0.1974, 0.412], ["Se", "4b", 0.25, 0.0021, 0.2774], ["Se", "4b", 0.25, 0.1071, 0.7711], ["Se", "8c", 0.0196, 0.1982, 0.1287], ["I", "4b", 0.25, 0.623, 0.2729]]}}, "notes_on_the_results": {"notes": ["The states at the Fermi level are averaged over about 0.1 eV. Its bands overlap so little that this average may be what gives it most of them, so they and the Sommerfeld coefficient are only rough.", "Through its 6 Se and 2 I, Pa1 shares faces with 2 Pa, edges with 4 Pa, and corners with 2 Pa. Through its 7 Se, Pa2 shares faces with 2 Pa, edges with 4 Pa, and corners with 2 Pa.", "The formation energy is relative to tetragonal Pa, trigonal Se and solid I₂.", "The magnetic order is undecided, since the lowest states are too close to rank with confidence.", "It has no gap, as the valence and conduction bands overlap, by at least 0.04 eV. r²SCAN puts the filled 5f levels of protactinium too high and the empty ones too low, which can close a gap, and then makes its magnetic order unreliable.", "With spin–orbit coupling it has no gap, as the valence and conduction bands, of both spins together, touch. Without it there is none, as they overlap by at least 0.04 eV."]}, "run_times": {"relaxation_and_ground_state": ["The learned potential PET-MAD, first guess at the structure, which DFT may not use (14 atoms): 12 s on 4 vCPUs (AMD EPYC).", "r²SCAN+rVV10 single point (14 atoms, 32 k-points, spin-polarised): 98 s on 4 vCPUs (Intel Xeon).", "r²SCAN+rVV10 single point, 15 runs: from 7 s (14 atoms, 135 k-points, light settings) to 4.7 min (56 atoms, 32 k-points, spin-polarised, light settings) on 16 vCPUs, summing to 23 min.", "r²SCAN+rVV10 relaxation, 2 runs (spin-polarised): 71 s (28 atoms, 25 k-points, 6 steps) and 1.8 min (14 atoms, 120 k-points, 7 steps) on 16 vCPUs.", "r²SCAN+rVV10 single point with band energies, 3 runs (14 atoms, 256 k-points, spin-polarised): from 31 s (bands at 4 k-points) to 2.3 min (bands at 102 k-points) on 16 vCPUs, summing to 4.0 min.", "r²SCAN+rVV10 single point with density of states (14 atoms, 48 k-points, 384-point k-mesh for the density of states, spin-polarised): 55 s on 16 vCPUs (Intel Xeon).", "r²SCAN+rVV10+SOC single point with density of states (14 atoms, 48 k-points, 384-point k-mesh for the density of states): 51 s on 16 vCPUs (AMD EPYC).", "r²SCAN+rVV10+SOC single point with band energies (14 atoms, 48 k-points, bands at 15 k-points): 53 s on 16 vCPUs (Intel Xeon).", "Together these used 8.9 vCPU-hours."]}}